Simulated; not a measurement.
{"formula": "ZrNbO4", "space_group": "I4_1md", "property": "magnetic moments under pressure", "method": {"name": "r²SCAN, from cells of slightly less and more volume with the shape and atoms relaxed, at 0 K", "program": "dft", "known_error": "In our tests of r²SCAN on three strongly magnetic metals, the net moment's fall with pressure was within 12% of the measured one in two of them, but three times too small in YFe₂, and in 29 crystals whose d ln m/d ln V was 1 or more, another meta-GGA found no magnetic order in half, and typically differed by a factor of two in the rest."}, "notes": ["The remaining notes are on the crystal's structure and ground state.", "Without a U, r²SCAN can turn an insulating oxide or halide with moments into a metal.", "r²SCAN can give a metal moments that are too large, or that the real one lacks, and can choose the wrong order."], "values": {"log_moment_slope_with_log_volume": 0.33, "hydrostatic_bulk_modulus_GPa": 221}, "structure": {"cell": {"a": 6.839, "c": 6.364}, "sites": [["Zr", "4a", 0, 0, 0], ["Nb", "4a", 0, 0, 0.4985], ["O", "8b", 0, 0.2996, 0.5155], ["O", "8b", 0, 0.305, 0.0009]], "relaxed_in": "r²SCAN", "starting_structure": "a calculated one from the Alexandria database"}, "ground_state": {"method": "r²SCAN", "program": "dft", "energy_above_hull_meV_per_atom": 95, "magnetic_order": "ferromagnetic"}, "notes_on_the_results": {"notes": ["With 2% less and more volume (steps of 0.02 in ln V), and the shape and atoms relaxed, in the same magnetic order, the pressure changes by +4.64 and −4.21 GPa, which is a bulk modulus of 221 GPa. Each 1% of volume changes a by 0.38% and c by 0.24%.", "The integral of the spin density's size, which is 0.18 μB per atom, changes by −0.65% when squeezed and by +0.66% when stretched, so d ln m/d ln V is 0.33. The net moment doesn't change.", "The remaining notes are on the crystal's structure and ground state.", "Another structure of this formula, one from the Materials Project in space group C2/c, lies 15 meV per atom below the crystal."]}, "run_times": {"this_property": ["r²SCAN relaxation in a fixed cell, 5 runs (12 atoms, 576 k-points, spin-polarised): from 26 s (3 steps) to 47 s (6 steps) on 16 vCPUs (AMD EPYC), summing to 2.9 min."]}}